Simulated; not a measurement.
{"formula": "CaIn3Bi2", "space_group": "C2/c", "property": "optical response and colour of a metal", "method": {"name": "r²SCAN+rVV10", "program": "dft", "known_error": "In our tests on 21 metals, its reflectance near 633 nm missed the measured one by 4 percentage points in the median, but by 19 to 28 in copper, TiN and AuAl₂, and in an earlier test by 38 in VN."}, "notes": ["The spectrum is that of independent particles, without local fields or spin–orbit coupling. The free electrons' damping isn't calculated, but taken as 0.1 eV. The transitions between bands are smeared by 0.1 eV, and their lifetimes, which would smooth peaks and dips, are left out.", "A reflectance is a flat surface's at normal incidence, and the colour is that of its mirror reflection in daylight. They and ε are means over polarisations. The film is free-standing and has that mean ε, and the sunlight is AM1.5G. The sphere is far smaller than the wavelength, and a value for a range is a mean over photon energy.", "The lowest plasmon is taken as the first energy at which ε₁ rises through zero with an ε₂ under 2, or under 5 if that zero is sharp. The strongest peak of energy loss can lie far higher. Over 8 eV ε₁ often grazes zero, so the plasmon can be many eV wide, and another zero could have counted. Its energy hasn't been tested against measurement."], "structure": {"cell": {"a": 12.053, "b": 6.645, "c": 9.349, "beta": 113.01}, "sites": [["Ca", "4e", 0, 0.2412, 0.25], ["In", "4e", 0, 0.7407, 0.25], ["In", "8f", 0.1542, 0.493, 0.0746], ["Bi", "8f", 0.1638, 0.0072, 0.5845]], "relaxed_in": "r²SCAN+rVV10", "starting_structure": "a calculated one from the Alexandria database"}, "values": {"unscreened_plasma_energy_of_free_electrons_eV": 3.97, "least_unscreened_plasma_energy_over_polarisations_eV": 3.51, "polarisation_of_plasmon_and_onset": "in the direction in which the crystal conducts best", "lowest_plasmon_eV": 11.73, "interband_onset_eV": null, "reflectance_percent": {"450 nm": 72, "550 nm": 74, "633 nm": 75, "650 nm": 75}, "permittivity_at_633_nm": {"ε1": -20, "ε2": 27}, "interband_ε2": {"0.5 eV": 97, "0.75 eV": 88, "1 eV": 77, "1.25 eV": 61, "1.5 eV": 47, "2 eV": 26, "3 eV": 11, "5 eV": 3.9}, "plasmonic_quality_−ε1/ε2_at_633_nm": 0.76, "colour_CIELAB": {"L*": 89, "a*": 0, "b*": 2, "C*": 2}, "sunlight_absorbed_by_an_opaque_piece_percent": 26, "daylight_through_a_10_nm_film_percent": 16, "width_of_hyperbolic_range_eV": 0.0, "absorption_of_a_small_sphere_in_water_um2_per_um3": {"400 to 700 nm": 11, "700 to 1350 nm": 2.4}, "mean_interband_ε2_from_800_to_2500_nm": 74}, "ground_state": {"method": "r²SCAN+rVV10", "program": "dft", "energy_above_hull_meV_per_atom": 66, "magnetic_order": "none"}, "notes_on_the_results": {"notes": ["The free electrons' plasma energy is 3.97 eV (4.5 nearly perpendicular to the bc plane, 3.9 along b and 3.5 at 3° from c). The plasmon is given for light polarised in the direction in which the crystal conducts best. That polarisation's ε₁ first rises through zero at 0.49 eV, but with an ε₂ of 106 that is too damped to count as a plasmon. The lowest zero that is sharp, or has little loss, is the plasmon at 11.73 eV.", "For light polarised in the direction in which the crystal conducts best, the ε₂ of the transitions between bands is already over 1 at 0.3 eV, the lowest energy that is looked at, so no onset is given. A clear window, in which it stays under 1 just above the plasmon, is looked for only where the plasmon lies under 5 eV.", "At 633 nm, depending on the polarisation, the reflectance runs from 70 to 80%, a contrast of 10 points.", "The absorption of a small sphere of it in water has no strong, clear peak between 0.5 and 5 eV, but rises to 119 μm² per μm³ by 5 eV. The sphere's plasmon needs ε₁ near −3.5 and a small ε₂.", "From 0.57 eV to 1.20 eV, ε₁ is negative for one polarisation and positive for another, and that is the widest of several such stretches. But to count as hyperbolic it has to be larger in size than ε₂ in both, and no such range is 0.05 eV wide. Within that stretch it comes nearest at 0.93 eV, where ε is −17 + 96i along b and 12 + 68i at 38° from c."]}, "run_times": {"this_property": ["r²SCAN+rVV10 single point with independent-particle optics (12 atoms, 200 k-points, 100-point k-mesh for the optics, 184 bands, k·p interpolation between the k-points): 75 s on 16 vCPUs (AMD EPYC)."]}}